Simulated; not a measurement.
{"formula": "YBiRu2O7", "space_group": "Imma", "property": "relaxed structure and formation energy", "method": {"name": "r²SCAN", "program": "dft", "known_error": "On oxides and halides in our tests, it missed measured formation enthalpies by 0.07 eV per atom and volumes by 1% on average. Its competing phases and elements may have used one too. Put on one zero, their energies agreed within 0.13 meV per atom in nine of ten, but about one magnetic run in fifty ended in another state."}, "notes": ["A learned potential took the relaxation's first steps, and DFT finished it. No distortion of lower symmetry was looked for, except any that an order of spins or orbitals brings, so the crystal may be unstable against one.", "The values with spin–orbit coupling rest on a further run, with no atom moved and the spins started along c. All the others leave it out. In our tests on four compounds of Pb, formation energies lay 0.12 eV per atom below measured enthalpies on average without the coupling, and 0.03 below with it.", "The hull is built from a list of measured and predicted phases of these elements, in the same method. Most of those were relaxed by a learned potential and then loosely by DFT, which in a few left the potential's cell as it was.", "In our tests the cohesive energies of 22 transition metals missed by 0.4 eV per atom on average, and a compound carries its elements' errors in proportion.", "Without spin–orbit coupling, which lowers free atoms of Tl, Pb, Bi and Po, the cohesive energy is too high.", "A label such as Ru1 counts that element's sites, in the structure's order.", "Our list of phases has no other structure of this formula, so none was compared.", "The relaxed crystal is itself among the listed phases, one from the Materials Project.", "Its gap is called direct or indirect in the zone of the magnetic cell, which is twice as large as the crystal's primitive cell and folds its bands.", "Its band edges weren't searched for again with spin–orbit coupling, so its gap with that may be too wide. Its two gaps alone don't show whether spin–orbit coupling has inverted the bands.", "The magnetic orders were compared without spin–orbit coupling, which is strong on Ru, and can change which is lowest.", "r²SCAN can choose the wrong magnetic order, or give one to a crystal that really has none."], "caution": "Some of these results are doubtful; see the notes after them.", "structure": {"cell": {"a": 7.214, "b": 7.27, "c": 10.26}, "sites": [["Y", "4a", 0, 0, 0], ["Bi", "4c", 0.25, 0.25, 0.25], ["Ru", "4b", 0, 0, 0.5], ["Ru", "4d", 0.25, 0.25, 0.75], ["O", "4e", 0, 0.25, 0.1168], ["O", "4e", 0, 0.25, 0.4214], ["O", "4e", 0, 0.25, 0.8336], ["O", "16j", 0.2101, 0.0437, 0.6234]], "relaxed_in": "r²SCAN", "before_relaxation": {"source": "a calculated one from the Materials Project", "space_group": "Imma", "cell": {"a": 7.269, "b": 7.328, "c": 10.328}, "sites": [["Y", "4a", 0, 0, 0], ["Bi", "4c", 0.25, 0.25, 0.25], ["Ru", "4b", 0, 0, 0.5], ["Ru", "4d", 0.25, 0.25, 0.75], ["O", "4e", 0, 0.25, 0.1159], ["O", "4e", 0, 0.25, 0.4199], ["O", "4e", 0, 0.25, 0.8318], ["O", "16j", 0.2049, 0.0435, 0.6255]]}}, "values": {"formation_energy_eV_per_atom": -1.839, "energy_above_hull_meV_per_atom": 7, "cohesive_energy_eV_per_atom": 5.37, "band_gap_eV": 0.13, "gap_is_direct": false, "least_direct_gap_eV": 0.26, "density_g_per_cm3": 7.56, "volume_Å3_per_atom": 12.23, "magnetic_order": "antiferromagnetic", "kind_of_order_is_decided_in_this_method": true, "net_moment_μB_per_formula_unit": 0.0, "formation_energy_with_spin_orbit_eV_per_atom": -1.796, "band_gap_with_spin_orbit_eV": 0.05, "dimensions_of_bonding": 3, "is_polar": false, "nearest_neighbours_Å": {"Ru–O": 1.99, "Y–O": 2.18, "Bi–O": 2.26}, "neighbours": {"Y": "8 O (2 at 2.18, 4 at 2.47 and 2 at 2.49 Å, the nearest two 180° apart)", "Bi": "8 O (2 at 2.26 and 6 at 2.52 Å)", "Ru1 and Ru2": "6 O at 1.99 to 2.00 Å [RuO₆ octahedron, angles 81 to 99°]", "O1": "2 Y at 2.18 Å and 2 Bi at 2.26 Å", "O2": "2 Ru at 1.99 Å (132° apart) and 2 Bi at 2.52 Å", "O3": "2 Ru at 2.00 Å (129° apart) and 2 Y at 2.49 Å", "O4": "2 Ru at 2.00 Å (130° apart), 1 Y at 2.47 Å and 1 Bi at 2.52 Å"}, "shortest_distances_of_other_pairs_Å": {"Y–Ru": 3.61, "Bi–Bi": 3.61, "Ru–Ru": 3.61, "Y–Bi": 3.62, "Bi–Ru": 3.62, "Y–Y": 3.63}, "lowest_mixture_of_other_formulas": [{"formula": "Y2Ru2O7", "space_group": "Fd-3m", "share_of_atoms": 0.5, "formation_energy_eV_per_atom": -2.457, "structure_is_from": "the Materials Project"}, {"formula": "RuO2", "space_group": "P4_2/mnm", "share_of_atoms": 0.273, "formation_energy_eV_per_atom": -1.193, "structure_is_from": "the Materials Project"}, {"formula": "Bi2O3", "space_group": "P2_1/c", "share_of_atoms": 0.227, "formation_energy_eV_per_atom": -1.284, "structure_is_from": "the Materials Project"}], "energy_above_that_mixture_meV_per_atom": 7}, "notes_on_the_results": {"notes": ["One compound that might be among its lowest competing phases, Bi₁₅Ru₁₆O₅₅ (from the Materials Project, space group Cm, with 172 atoms in its primitive cell), went uncalculated, so the energy above the hull may be too low.", "The formation energy is relative to hcp Y (ferromagnetic in r²SCAN, unlike the real metal; the moments lower it by about 40 meV per atom), rhombohedral Bi, hcp Ru and O₂ molecules.", "In its magnetic order, a distortion shifts atoms by up to 0.09 Å, which is averaged out in the structure that is given. Before that averaging, Ru2 has 6 O (2 at 1.98, 2 at 2.00 and 2 at 2.03 Å); Ru1 has 6 O (2 at 1.98, 2 at 1.99 and 2 at 2.02 Å).", "Without a U, the gap in r²SCAN of a compound with moments on an open d shell can be several times too narrow."]}, "run_times": {"relaxation_and_ground_state": ["The learned potential PET-MAD, first guess at the structure, which DFT may not use (22 atoms): 15 s on 4 vCPUs (AMD EPYC).", "r²SCAN single point, 2 runs (22 atoms): 19 s (5×5×5 k-mesh, light settings) and 26 s (48 k-points, spin-polarised) on 4 vCPUs (AMD EPYC).", "r²SCAN single point, 18 runs (spin-polarised): from 10 s (22 atoms, 5×5×5 k-mesh, light settings) to 92 s (44 atoms, 192 k-points) on 16 vCPUs (AMD EPYC), summing to 11 min.", "r²SCAN relaxation, 3 runs (spin-polarised): from 24 s (22 atoms, 5×5×5 k-mesh, 6 steps) to 2.4 min (44 atoms, 72 k-points, 8 steps) on 16 vCPUs (AMD EPYC), summing to 3.2 min.", "r²SCAN single point with band energies, 4 runs (44 atoms, spin-polarised): from 44 s (24 k-points, bands at 15 k-points) to 3.2 min (192 k-points, bands at 71 k-points) on 16 vCPUs (AMD EPYC), summing to 8.3 min.", "r²SCAN+SOC single point with band energies (44 atoms, 24 k-points, bands at 15 k-points): 10 min on 16 vCPUs (AMD EPYC).", "Together these used 8.8 vCPU-hours."]}}